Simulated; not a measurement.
{"formula": "Ba4Zr3S10", "space_group": "I4/mmm", "property": "orbital make-up of the electronic states", "method": {"name": "r²SCAN+rVV10, with Löwdin's projections of the states", "program": "our DFT code", "known_error": "In our tests on 61 crystals, our DFT code and VASP agreed within 0.05 eV on a centre and 1 point on a share nine times in ten, but another choice of orbitals often changes a share by 10 to 60% of itself, and typically moves a centre by 0.1 eV, or by 0.3 for an early metal's d and 0.7 for a metal's p."}, "notes": ["Our DFT code projects the states on free atoms' orbitals, made orthogonal by Löwdin's method, and our own script averages over energy, so counts and shares are approximate.", "A shell's centre is the mean energy of the middle 80% of its filled states, over all its element's atoms, and its marks are the means around their 10% and 90% points. Its count includes its share of the bonds, so a formally empty shell has one too.", "Energies are from the valence-band top, and states are counted down to −17 eV. A shell may have gaps between its marks, so its centre is a mean and needn't be a level. Weight in a distant band can pull a mark far out, and the centre too.", "The shares of the highest filled and the lowest empty state are means over any states that are degenerate with them. Those within 0.3 eV can differ, since a flatter band nearby can outweigh that state.", "The rest of the states lies in shells that aren't named, such as most elements' outer s, or in no orbital, as between the atoms. Most metals' empty p shells aren't projected on, so their neighbours' counts and shares take in part of that weight.", "The empty d shell of Ba is projected on for the shares, and not for the counts.", "The d shell of Ba is wide enough to take in part of the neighbours' states, so its weight in the filled states can be too high.", "These states are calculated without spin–orbit coupling, which would split Ba 5p."], "caution": "The crystal's structure or ground state is in some doubt; see the notes after the results.", "values": {"filled_shells": {"Ba 5p": {"electrons_per_atom": 6.0, "centre_eV": -12.62, "lower_mark_eV": -13.1, "upper_mark_eV": -11.7}, "Zr 4d": {"electrons_per_atom": 2.7, "centre_eV": null, "lower_mark_eV": null, "upper_mark_eV": -1.7}, "S 3p": {"electrons_per_atom": 5.0, "centre_eV": -2.17, "lower_mark_eV": -3.8, "upper_mark_eV": -0.7}}, "shares_within_0.3_eV_of_the_valence_band_top_percent": {"S 3p": 94, "Ba 5d": 4, "the rest": 1}, "shares_within_0.3_eV_of_the_conduction_band_bottom_percent": {"Zr 4d": 83, "Ba 5d": 7, "S 3p": 5, "the rest": 4}, "shares_of_the_highest_filled_state_percent": {"S 3p": 97, "Ba 5d": 2, "the rest": 1}, "shares_of_the_lowest_empty_state_percent": {"Zr 4d": 88, "Ba 5d": 8, "the rest": 4}}, "structure": {"cell": {"a": 5.001, "c": 35.61}, "sites": [["Ba", "4e", 0, 0, 0.3001], ["Ba", "4e", 0, 0, 0.4322], ["Zr", "2a", 0, 0, 0], ["Zr", "4e", 0, 0, 0.143], ["S", "4c", 0, 0.5, 0], ["S", "4e", 0, 0, 0.0705], ["S", "4e", 0, 0, 0.2132], ["S", "8g", 0, 0.5, 0.1392]], "relaxed_in": "r²SCAN+rVV10", "starting_structure": "a calculated one from the Materials Project"}, "ground_state": {"method": "r²SCAN+rVV10", "program": "our DFT code", "energy_above_hull_meV_per_atom": 13, "magnetic_order": "none"}, "notes_on_the_results": {"notes": ["Part of Zr 4d lies far down, among the s bands, which pull its lower mark down to −10.8 eV, and can pull its centre too, which comes out at −3.77 eV, so neither is given as a value.", "The highest energy at which Ba 5p holds most of the states is −12.22 eV, with no empty range between that and the next filled states.", "The remaining notes are on the crystal's structure and ground state.", "At its size, the gap in r²SCAN+rVV10 is typically 20 to 40% too narrow, by our tests, and can be under half the real one."]}, "run_times": {"this_property": ["Our DFT code, r²SCAN+rVV10 single point with density of states, 2 runs (17 atoms, 6×6×6 k-mesh, 11×11×11 k-mesh for the density of states): 37 s each on 16 vCPUs (AMD EPYC).", "Of these, the runs added for the analysis of the shells (methods run: r²SCAN+rVV10) used 9.9 vCPU-minutes.", "Of these, the runs added for the analysis of the band edges (methods run: r²SCAN+rVV10) used 9.9 vCPU-minutes.", "A calculation may also rest on runs that weren't added for it."]}}